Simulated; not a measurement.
{"formula": "Ta2NiRh", "space_group": "I4/mmm", "property": "electric field gradients and quadrupole couplings", "method": {"name": "r²SCAN", "program": "our DFT code", "known_error": "In our tests on 74 crystals, 83 quadrupole couplings of various elements lay typically 10% from the measured ones, and within 25% four times in five, though small ones can be far off."}, "notes": ["The gradients are for atoms at rest. Vzz is the tensor's principal value of largest size. A coupling is the size of eQVzz/h, for the isotope's tabulated quadrupole moment Q (Stone, IAEA, INDC(NDS)-0833, 2021).", "Spin–orbit coupling is left out, which can move the gradients at and beside Ta. In our tests it moved some heavy elements' by next to nothing, and Bi's in Bi₂Se₃ by over half.", "The gradient at Ni is less sure than the known error says. In our repeats of gradients over 0.3 × 10²¹ V/m² that passed our other checks, our DFT code's and VASP's sizes differed by over a quarter at 17 of 48 sites of Ni and 12 of 44 of Ir, against 4% of all others."], "caution": "Some of these results are doubtful; see the notes after them.", "structure": {"cell": {"a": 3.928, "c": 7.698}, "sites": [["Ta", "4d", 0, 0.5, 0.25], ["Ni", "2a", 0, 0, 0], ["Rh", "2b", 0, 0, 0.5]], "relaxed_in": "r²SCAN", "starting_structure": "a calculated one from the Alexandria database"}, "values": {"sites": {"Ta": {"Vzz_1e21_V_per_m2": -1.87, "asymmetry": 0.0, "isotope": "181Ta", "quadrupole_coupling_size_MHz": 144, "highest_NQR_line_MHz": 30.8}, "Ni": {"Vzz_1e21_V_per_m2": -1.48, "asymmetry": 0.0, "Vzz_axis": "along c", "isotope": "61Ni", "quadrupole_coupling_size_MHz": 5.81, "highest_NQR_line_MHz": 2.91}, "Rh": {"Vzz_1e21_V_per_m2": -2.94, "asymmetry": 0.0}}}, "ground_state": {"method": "r²SCAN", "program": "our DFT code", "energy_above_hull_meV_per_atom": 94, "magnetic_order": "none"}, "notes_on_the_results": {"notes": ["By Löwdin's projections, Ni's d orbitals hold 8.76 electrons, and dxy + dx²−y² − (dxz + dyz)/2 − dz² is +0.01, with z along the axis of Vzz. These counts move charge from anions to cations, so they compare only between sites with like neighbours, and to about 0.03 electron. A positive imbalance makes Vzz more positive, but uneven p orbitals, which aren't counted, often outweigh it.", "At Ta and Rh, a coarser mesh of k-points may change the gradient by up to a quarter, or by 0.04 × 10²¹ V/m² where it is small."]}, "run_times": {"this_property": ["Our DFT code, r²SCAN single point with electric field gradients (4 atoms, 18,000 k-points): 23 s on 16 vCPUs (Intel Xeon).", "Our DFT code, r²SCAN single point with electric field gradients (4 atoms, 6,615 k-points): 35 s on 4 vCPUs (Intel Xeon).", "Our DFT code, r²SCAN single point (4 atoms, 3,456 k-points): 24 s on 4 vCPUs (Intel Xeon).", "Together these used 10 vCPU-minutes."]}}